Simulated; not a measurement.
{"formula": "PdCu4", "space_group": "P4_2/m", "property": "plasma frequency and Fermi velocity", "method": {"name": "r²SCAN", "program": "The DFT code and BoltzTraP2 26.3.1", "known_error": "In our tests on 28 metals, its plasma frequencies missed the measured ones by 13% in the median and were mostly too high, most of all in the magnets Fe and FeSn, at 1.7 and 2.6 times the measured."}, "notes": ["BoltzTraP2 interpolated the bands from 6562 irreducible k-points. The sums over the Fermi surface are at 300 K, without spin–orbit coupling. The plasma frequency is Drude's, unscreened. All electrons are taken to have one mean free path λ, which isn't calculated. Correlations that make electrons heavier are left out."], "structure": {"cell": {"a": 5.827, "c": 7.197}, "sites": [["Pd", "4j", 0.2084, 0.3976, 0], ["Cu", "2a", 0, 0, 0], ["Cu", "2f", 0.5, 0.5, 0.25], ["Cu", "4j", 0.3953, 0.809, 0], ["Cu", "8k", 0.0966, 0.7029, 0.2507]], "relaxed_in": "r²SCAN", "starting_structure": "a calculated one from the Materials Project"}, "values": {"plasma_frequency_eV": 6.28, "rms_fermi_velocity_1e5_m_per_s": 7.84, "resistivity_times_mean_free_path_1e-16_ohm_m2": 10.2, "lowest_plasma_frequency_eV": 6.03, "highest_plasma_frequency_eV": 6.74, "resistivity_times_mean_free_path_along_best_axis_1e-16_ohm_m2": 9.02, "resistivity_times_mean_free_path_along_worst_axis_1e-16_ohm_m2": 10.9}, "ground_state": {"method": "r²SCAN", "program": "dft", "energy_above_hull_meV_per_atom": 14, "magnetic_order": "none"}, "notes_on_the_results": {"notes": ["The plasma frequency is 6.03 eV in the ab plane and 6.74 along c, with a root mean square of 6.28.", "The resistivity times λ is 10.9 × 10⁻¹⁶ Ω m² in the ab plane and 9.02 along c, with a harmonic mean of 10.2."]}, "run_times": {"this_property": ["r²SCAN single point with band energies, 33 runs (20 atoms, 200 k-points): from 28 s (bands at 51 k-points) to 2.4 min (bands at 386 k-points) on 16 vCPUs, summing to 39 min.", "BoltzTraP2, band interpolation and Boltzmann transport, 5 runs (20 atoms, 8 bands): from 6 s (51 irreducible k-points) to 35 s (2,319 irreducible k-points) on 4 vCPUs (AMD EPYC), summing to 66 s.", "BoltzTraP2, band interpolation and Boltzmann transport (20 atoms, 8 bands, 6,562 irreducible k-points): 2.4 min on 32 vCPUs (Intel Xeon).", "Together these used 12 vCPU-hours."]}}